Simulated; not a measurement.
{"formula": "Sr2Ir2GaSi", "space_group": "P4mm", "property": "Mössbauer parameters", "of": {"nucleus": "193Ir"}, "method": {"name": "r²SCAN", "program": "dft", "known_error": "These runs use's own PAW data, which differ from the ground state's."}, "notes": ["Spin–orbit coupling is left out, which can move the gradients at and beside Ir. In our tests it moved some heavy elements' by next to nothing, and Bi's in Bi₂Se₃ by over half."], "structure": {"cell": {"a": 4.244, "c": 7.726}, "sites": [["Sr", "1a", 0, 0, 0], ["Sr", "1b", 0.5, 0.5, 0.3709], ["Ir", "2c", 0.5, 0, 0.6915], ["Ga", "1a", 0, 0, 0.5117], ["Si", "1b", 0.5, 0.5, 0.8348]], "relaxed_in": "r²SCAN", "starting_structure": "a calculated one from the Open Quantum Materials Database"}, "values": {"sites": {"Ir": {"isomer_shift_mm_per_s": -0.12, "quadrupole_splitting_mm_per_s": 2.27, "Vzz_1e21_V_per_m2": 14.3, "asymmetry": 0.44, "Vzz_axis": "along c"}}}, "ground_state": {"method": "r²SCAN", "program": "dft", "energy_above_hull_meV_per_atom": 8, "magnetic_order": "none"}, "notes_on_the_results": {"notes": ["The parameters are for atoms at rest. Velocities are for the γ ray of 73 keV. The splitting has the sign of eQVzz, for the ground level's tabulated quadrupole moment Q of +751 mb (Stone, IAEA, INDC(NDS)-0833, 2021).", "By Löwdin's projections in the DFT code, Ir's d orbitals hold 8.11 electrons, and dxy + dx²−y² − (dxz + dyz)/2 − dz² is −0.23, with z along the axis of Vzz. These counts move charge from anions to cations, so they compare only between sites with like neighbours, and to about 0.03 electron. A positive imbalance makes Vzz more positive, but uneven p orbitals, which aren't counted, often outweigh it.", "The isomer shift is against Ir metal, from the density at the nucleus by a straight line that is fitted to the measured shifts of 7 sites. So few sites make the known error itself unsure, and five of them are complex ions, which we calculated in salts of our own choice."]}, "run_times": {"this_property": ["r²SCAN single point with electric field gradients (6 atoms, 2,744 k-points): 51 s on 4 vCPUs (Intel Xeon).", "r²SCAN single point with electric field gradients on a coarser k-mesh as a check (6 atoms, 1,440 k-points): 56 s on 4 vCPUs (Intel Xeon).", "r²SCAN single point (6 atoms, 640 k-points): 26 s on 4 vCPUs (AMD EPYC).", "Together these used 8.9 vCPU-minutes."]}}